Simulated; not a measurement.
{"formula": "Sr3O(CO4)", "space_group": "I4/mcm", "property": "point defect", "of": {"defect": "Ba on Sr's site", "site": ["Sr", "4a", 0, 0, 0.25]}, "method": {"name": "HSE06 supercell at one k-point, with the atoms held where r²SCAN left them after a search in PBEsol, and corrected for its size", "program": "VASP 6.6.1, with our DFT code for the band gap and the permittivities, and pydefect 0.10.1 for the correction"}, "notes": ["An electron that might trap itself beside it wasn't sought.", "The remaining notes are on the crystal's structure and ground state.", "The gap in r²SCAN is typically 20 to 30% too narrow, by our tests."], "caution": "Some of these results are doubtful; see the notes after them.", "values": {"stable_charges": null, "transition_levels": null}, "structure": {"cell": {"a": 6.816, "c": 10.023}, "sites": [["Sr", "4a", 0, 0, 0.25], ["Sr", "8h", 0.1814, 0.6814, 0], ["C", "4b", 0, 0.5, 0.25], ["O", "4c", 0, 0, 0], ["O", "16l", 0.1182, 0.6182, 0.3328]], "relaxed_in": "r²SCAN", "starting_structure": "a guess, made by putting other elements into a known structure and scaling its cell"}, "ground_state": {"method": "r²SCAN", "program": "our DFT code", "energy_above_hull_meV_per_atom": 71, "magnetic_order": "none"}, "notes_on_the_results": {"notes": ["Charges from +2 to −4 were calculated, in a supercell of 72 atoms whose images lie 9.6 Å apart. There, at one mean-value k-point, away from Γ, VASP relaxed 29 defect structures with PBEsol, and then, with r²SCAN, the best at each charge that the defect held. A relaxation stops, often at its first step in the second functional, once it is predicted to gain under 4 meV more in the first or 8 meV in the second, and that gain is counted. One that runs out of steps may have up to 50 meV left. The size correction (after Kumagai and Oba) uses a static permittivity of 13.6 to 17.1 by axis. Of two sites it is on the one that is lowest at a charge of 0, by 0.34 eV in PBEsol. Its other charges were started only there, and on another site its levels may differ.", "VASP then ran HSE06 on five of the defect's structures and on the perfect cell, with the atoms held. Those are the states that were stable in r²SCAN or might become so, and the hybrid hasn't tested any other charge. The valence-band top is the perfect cell's highest level, moved by r²SCAN's step from its k-point to the true top, and the gap of 6.6 eV is HSE06's by our DFT code.", "Its levels in HSE06 aren't settled, since the study in r²SCAN, with self-interaction taken out, traps a hole on it, and the hybrid binds it less than that study does, and by under 0.6 eV if at all, on a structure from that study.", "Counting from the valence-band top, the study from r²SCAN's energies, in the same gap, has (+2/+1) unsettled at 0.15 eV; (+1/0) at 0.70 eV; (0/−1) at 6.24 eV; (−1/−2) at 6.42 eV. That study's energy at a charge of +1 isn't plain r²SCAN's, whose self-interaction tends to spread a carrier. The trapped hole's energy is taken from its orbital, as calculated in the same structure without that carrier. Not all of that study's levels are settled.", "These further numbers aren't settled. By HSE06's own states, at +2, +1, 0, −1 and −2, the metastable (+1/0) lies 0.12 eV above the valence-band top, (+2/0) lies 0.52 eV above the valence-band top, (0/−1) lies 0.20 eV below the conduction-band bottom and (−1/−2) lies 0.03 eV below the conduction-band bottom."], "on_the_method": {"known_error": "This sort of defect wasn't checked systematically, but donors' levels deeper than 0.1 eV were 0.3 eV from measured ones on average, and anion vacancies' 0.5 eV."}}, "run_times": {"this_property": ["Our DFT code, r²SCAN single point (18 atoms, 75 k-points): 6 s on 4 vCPUs (Intel Xeon).", "Our DFT code, HSE06 single point with band energies (18 atoms, 3×3×3 k-mesh, bands at 2 k-points): 27 s on 16 vCPUs (AMD EPYC).", "Our DFT code, r²SCAN single point with band energies (18 atoms, 75 k-points, bands at 4 k-points): 13 s on 4 vCPUs (Intel Xeon).", "Our DFT code, r²SCAN DFPT Γ-point phonons, permittivity and Born charges with their ground state (18 atoms, 75 k-points, further k-points of its own for the field's response): 41 s on 16 vCPUs (Intel Xeon).", "pydefect, finite-size charge corrections, 42 runs: 2 to 8 s each on 4 vCPUs (AMD EPYC), summing to 2.1 min.", "Its runs, timed or not, include those on the perfect crystal, and the semilocal search for the defect's structures."]}}